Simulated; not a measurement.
{"formula": "TlCl", "space_group": "Pm-3m", "property": "the elastic constants, and the bulk, shear and Young's moduli", "method": {"name": "small strains, starting from the crystal as relaxed in PBE", "program": "our DFT code", "run_in": "PBE", "as_run": ["Our DFT code strained the relaxed crystal, in PBE."], "in_general": "The cell is strained slightly along each independent direction, its atoms are relaxed, and the elastic constants are read from the stresses, in the ground state's own method and magnetic order. The moduli are Hill's means for a dense polycrystal at 0 K. They say how a perfect crystal gives at first, and nothing of when it yields or breaks. Our DFT code, VASP or ABINIT gives the forces and stresses, and our own scripts fit the constants to them. Outside our DFT code they also relax the atoms, and they correct VASP's stress for its cutoff."}, "notes": ["Our DFT code strained the relaxed crystal, in PBE."], "structure": {"cell": {"a": 3.9}, "sites": [["Tl", "1a", 0, 0, 0], ["Cl", "1b", 0.5, 0.5, 0.5]], "relaxed_in": "PBE", "starting_structure": "a measured one from the Crystallography Open Database"}, "values": {"bulk_modulus_in_GPa": 22, "shear_modulus_in_GPa": 8, "Young's_modulus_in_GPa": 21}, "notes_on_the_results": {"notes": ["Elastic constants in GPa (atoms relaxed under strains of about 1%): C₁₁ = 40.0, C₁₂ = 13.2, C₄₄ = 5.3.", "A polycrystal, by Hill's mean: bulk modulus 22.1 GPa, shear modulus 7.8 GPa, Young's modulus 20.9 GPa, Poisson's ratio 0.34."]}, "run_times": {"this_calculation": ["Our DFT code, PBE relaxation in a fixed cell for the elastic constants, 2 runs (2 atoms, 500 k-points, 1 step): 2 s each on 4 vCPUs (AMD EPYC)."]}}